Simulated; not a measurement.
{"formula": "Ca2NpN3", "space_group": "C2/m", "property": "magnetic ground state among collinear orders", "method": {"name": "r²SCAN", "program": "dft", "known_error": "On compounds of Ce, Yb and the actinides in our tests, it told rightly whether a magnet has a net moment or is an antiferromagnet in 29 of 41, and gave moments to 30 of 43 that have no magnetic order."}, "notes": ["The moments are spins alone, and a site's is that within a sphere whose radius is about 0.4 of its atom's shortest bond.", "A label such as N1 counts that element's sites, in the structure's order.", "The values with spin–orbit coupling rest on a further run, with no atom moved and the spins started along c. All the others leave it out. A small change in an actinide's spin doesn't show that the coupling matters little.", "The polarisation is averaged over about 0.1 eV.", "A partly filled 5f shell has several states in r²SCAN, and a calculation can end in one that is up to 0.1 eV per atom above the lowest, with another gap and another ranking of the magnetic orders. In our tests, r²SCAN's volumes for metals with moments on uranium, plutonium or americium ran from 6% too small to 15% too large.", "The moments on neptunium are the spins alone, without the orbital moment, which opposes the spin and is usually as large or larger. The real moments on neptunium, and their order, may be quite different, and in many such metals they vanish.", "r²SCAN can give a metal moments that are too large, or that the real one lacks, and can choose the wrong order."], "caution": "Some of these results are doubtful; see the notes after them.", "values": {"magnetic_order": "ferromagnetic", "kind_of_order_is_decided_in_this_method": false, "net_moment_μB_per_formula_unit": 2.0, "magnetisation_T": 0.26, "site_moments_μB": {"Np": 2.0, "N1": -0.13, "N2": -0.13}, "spin_polarisation_at_fermi_level_percent": 100, "whole_band_gap_of_the_insulating_spin_eV": 2.44, "with_spin_orbit": {"sizes_of_spin_moments_μB": {"Np": 1.83}, "net_spin_moment_μB_per_formula_unit": 1.87}, "without_it_on_the_same_k_points": {"sizes_of_spin_moments_μB": {"Np": 2.0}, "net_spin_moment_μB_per_formula_unit": 2.0}, "list_of_orders": [{"order": "parallel spins", "energy_meV_per_magnetic_atom": 0}, {"order": "spins opposed in none of the Np–Np pairs at 3.48 Å, all at 5.99 Å and none at 6.96 Å", "energy_meV_per_magnetic_atom": 0.8}, {"order": "spins opposed in 1/3 of the Np–Np pairs at 3.48 Å, 1/4 at 5.99 Å and 2/3 at 6.96 Å", "energy_meV_per_magnetic_atom": 29}, {"order": "spins opposed in 1/3 of the Np–Np pairs at 3.48 Å, 1/4 at 5.99 Å and all at 6.96 Å", "energy_meV_per_magnetic_atom": 33}, {"order": "spins opposed in all of the Np–Np pairs at 3.48 Å, half at 5.99 Å and all at 6.96 Å", "energy_meV_per_magnetic_atom": 176}]}, "structure": {"cell": {"a": 6.027, "b": 10.442, "c": 5.998, "beta": 109.67}, "sites": [["Ca", "2a", 0, 0, 0], ["Ca", "2d", 0, 0.5, 0.5], ["Ca", "4g", 0, 0.3359, 0], ["Np", "4h", 0, 0.1669, 0.5], ["N", "4i", 0.213, 0, 0.7215], ["N", "8j", 0.2454, 0.1812, 0.284]], "relaxed_in": "r²SCAN", "starting_structure": "a guess, made by putting other elements into another crystal's structure, and relaxing or resizing it with learned potentials"}, "ground_state": {"method": "r²SCAN", "program": "dft", "energy_above_hull_meV_per_atom": 0}, "notes_on_the_results": {"notes": ["By their coarse meshes of k-points, the list's energies can be several meV off.", "The magnetic order is undecided, since the lowest states are too close to rank with confidence. One of them has opposed spins and no net moment, and the values are for another.", "This is the lowest state found from 14 collinear starts. The list's distances and energies, per Np, are from rougher runs with fewer k-points, on the structure relaxed from parallel spins. With the full k-points, and relaxed only where that promised a gain, the best other state lies 1.0 meV per Np higher. The list leaves out further states, from +33 up.", "It is a half-metal, with its gap in the minority spin. DFT can miss strong correlation in the 5f bands of neptunium, so the real states at the Fermi level may be quite different.", "The ground state's bands, in r²SCAN, touch or overlap only slightly, and that functional can close a real gap.", "Spin–orbit coupling takes the ground state's density of states at the Fermi level from 0.11 to 0.14 per eV per atom."]}}